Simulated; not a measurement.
{"formula": "Zn3TeSe2", "space_group": "Cc", "property": "point defect", "of": {"defect": "Te on Zn's site", "site": ["Zn", "4a", 0.0264, 0.4066, 0.0202]}, "method": {"name": "r²SCAN+rVV10 supercell at one k-point, searched from several starting structures in PBEsol, corrected for its size, and set against HSE06's band edges", "program": "VASP 6.6.1, with our DFT code for the band edges and the permittivity, and pydefect 0.10.1 for the correction", "known_error": "This sort of defect wasn't checked systematically, but donors' levels deeper than 0.1 eV were 0.4 eV from measured ones on average, and anion vacancies' 0.6 eV; formation energies were 0.5 eV off for Schottky and Frenkel pairs, nearly all in halides, and a like calculation of neutral oxygen vacancies was 0.8 eV off."}, "notes": ["Only the nearest neighbours are listed, so longer bonds may be left out.", "The remaining notes are on the crystal's structure and ground state.", "The gap in r²SCAN+rVV10 is typically 20 to 30% too narrow, by our tests.", "With spin–orbit coupling a gap in r²SCAN+rVV10 is usually too narrow, so it needn't be nearer the real one than the gap without."], "caution": "Some of these results are doubtful; see the notes after them.", "values": {"host_band_gap_eV": 2.27, "stable_charges": [2, 1, 0, -1, -2], "transition_levels": [{"charges": "+2/+1", "above_valence_band_eV": 0.32, "below_conduction_band_eV": 1.95}, {"charges": "+1/0", "above_valence_band_eV": 0.94, "below_conduction_band_eV": 1.33}, {"charges": "0/-1", "above_valence_band_eV": 1.52, "below_conduction_band_eV": 0.75}, {"charges": "-1/-2", "above_valence_band_eV": 1.92, "below_conduction_band_eV": 0.36}], "formation_energy_with_fermi_level_at_valence_band_top_eV": {"+2": 1.17, "+1": 1.49, "0": 2.44, "-1": 3.95, "-2": 5.87}, "formation_energy_with_fermi_level_in_mid_gap_eV": 2.44, "growth_for_these_energies": {"favours_the_defect": "most", "chemical_potentials_from_elements_at_0_K_eV": {"Te": 0.0, "Zn": -1.07}, "in_equilibrium_with": ["the phases into which the crystal would decompose, in its place", "elemental Te", "solid ZnTe from the Materials Project"]}, "opposite_growth": {"chemical_potentials_from_elements_at_0_K_eV": {"Te": -1.07, "Zn": 0.0}, "in_equilibrium_with": ["the phases into which the crystal would decompose, in its place", "elemental Zn", "solid ZnTe from the Materials Project"], "adds_to_formation_energy_eV": 2.14}, "unpaired_electrons": {"+2": 0, "+1": 1, "0": 0, "-1": 1, "-2": 0}, "capture_of_a_carrier": {"charge_before": 1, "captures": "electron", "zero_phonon_line_eV": 1.33, "relaxation_energy_eV": 0.39, "mean_phonon_energy_meV": 18, "huang_rhys_factor": null, "classical_barrier_to_nonradiative_capture_eV": 0.56, "emission_peak_if_radiative_eV": 0.94, "emission_width_at_300_K_eV": 0.34}}, "structure": {"cell": {"a": 7.088, "b": 12.278, "c": 7.086, "beta": 109.43}, "sites": [["Zn", "4a", 0, 0.0824, 0], ["Zn", "4a", 0.0215, 0.2409, 0.5016], ["Zn", "4a", 0.0264, 0.4066, 0.0202], ["Te", "4a", 0.3911, 0.0853, 0.1315], ["Se", "4a", 0.39, 0.2541, 0.6326], ["Se", "4a", 0.3912, 0.4172, 0.1319]], "relaxed_in": "r²SCAN+rVV10", "starting_structure": "a calculated one from the Alexandria database"}, "ground_state": {"method": "r²SCAN+rVV10", "program": "our DFT code", "energy_above_hull_meV_per_atom": 14, "magnetic_order": "none"}, "notes_on_the_results": {"notes": ["Charges from +4 to −2 were calculated, in a supercell of 48 atoms whose images lie 10.8 Å apart. There, at one mean-value k-point, away from Γ, VASP relaxed 29 defect structures with PBEsol, and then, with r²SCAN+rVV10, the best at each charge that the defect held. A relaxation stops, often at its first step in the second functional, once it is predicted to gain under 4 meV more in the first or 8 meV in the second, and that gain is counted. One that runs out of steps may have up to 50 meV left. The size correction (after Kumagai and Oba) uses a static permittivity of 9.8. Of three sites it is on the one that is lowest at a charge of +4, by 0.15 and 0.26 eV in PBEsol. Its other charges were started only there, and on another site its levels may differ.", "Aligned by the mean electrostatic potential, HSE06's valence-band top lies 0.29 eV below r²SCAN+rVV10's, and its conduction-band bottom 0.25 eV above r²SCAN+rVV10's, whose gap is 1.73 eV with the supercell's settings. These values leave out spin–orbit coupling, which narrows the ground state's gap by 0.16 eV. Unless it is said below, a deep level stays put while those edges move, so its depth changes by that edge's shift.", "At a charge of +2, it has 2 Se at 2.74 to 2.78 Å and 2 Te at 2.86 Å, where Zn had 2 Se at 2.44 Å and 2 Te at 2.61 Å. At a charge of +1, with one unpaired electron and 80% of the atoms' spin on two Te, it has 2 Se at 2.72 Å and 2 Te at 2.83 to 3.25 Å, where Zn had 2 Se at 2.44 Å and 2 Te at 2.61 Å, and lies 0.7 Å off the site. At a charge of 0, it has 2 Se at 2.73 Å, 1 Te at 2.83 Å and 1 Zn at 3.22 Å, where Zn had 2 Se at 2.44 Å and 2 Te at 2.61 Å (of which 1 Te is now 3.52 Å away), and lies 0.9 Å off the site. At a charge of −1, with one unpaired electron and 74% of the atoms' spin on two Te, it has 2 Se at 2.64 to 2.83 Å, 1 Zn at 2.74 Å and 1 Te at 3.23 Å, where Zn had 2 Se at 2.44 Å and 2 Te at 2.61 Å (of which 1 Te is now 3.52 Å away), and lies 1.2 Å off the site, and one Se atom has moved 1.0 Å away from the defect's site. At a charge of −2, it has 1 Zn at 2.57 Å and 2 Se at 2.57 to 3.00 Å, where Zn had 2 Se at 2.44 Å and 2 Te at 2.61 Å (of which 2 Te are now 3.44 to 3.52 Å away), and lies 1.4 Å off the site, and one Se atom has moved 1.4 Å away from the defect's site.", "These energies put the crystal 14 meV per atom above its competing phases of other formulas, which is within the functional's error, so it is taken as level with them, which narrows the chemical potentials' range or fixes them.", "At a charge of +1 the defect can capture an electron from the conduction-band bottom, which frees 1.33 eV. The atoms then move, by 12.7 amu^½ Å in mass-weighted distance, and give 0.39 eV to phonons, so the emission peaks at 0.94 eV. Of that relaxation, 0.08 eV is the correction for the cell's size, mostly for the ions' polarisation beyond it. The motion and its forces are only those within the cell. By the forces that set off that motion, the phonons' mean energy is 18 meV, and so the Huang–Rhys factor is 22. That makes the band 0.19 eV wide at half its height in the cold, and 0.34 eV at 300 K. The two states' parabolas cross 0.56 eV up, which is the classical barrier to capture without light. Any error in HSE06's gap passes into these energies. Stiff modes rule the phonons' mean energy, and far softer ones the atoms' motion, so that Huang–Rhys factor can't be trusted. In our tests in GaN, this method's emission peaks were 0.15 to 0.9 eV too low."]}, "run_times": {"this_property": ["Our DFT code, r²SCAN single point (12 atoms, 36 k-points): 19 s on 4 vCPUs (Intel Xeon Platinum 8259CL).", "Our DFT code, r²SCAN single point (12 atoms, 135 k-points): 13 s on 16 vCPUs (Intel Xeon).", "Our DFT code, r²SCAN single point with band energies (12 atoms, 36 k-points, bands at 64 k-points): 9 s on 16 vCPUs (AMD EPYC).", "Our DFT code, r²SCAN single point with band energies, 2 runs (12 atoms): 10 s (36 k-points, bands at 5 k-points) and 36 s (4×4×4 k-mesh, bands at 4 k-points) on 4 vCPUs.", "Our DFT code, HSE06 single point (12 atoms, 36 k-points): 76 s on 16 vCPUs (AMD EPYC).", "Our DFT code, r²SCAN DFPT Γ-point phonons, permittivity and Born charges with their ground state (12 atoms, 60 k-points, 6×6×6 k-mesh for the density and further k-points of its own for the field's response): 10 s on one H100 GPU.", "pydefect, finite-size charge corrections, 29 runs: 2 to 3 s each on 4 vCPUs, summing to 76 s.", "Its runs, timed or not, include those on the perfect crystal, and any on an element, but not those behind its hull of competing phases."]}}